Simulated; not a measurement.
{"formula": "SrGe3Cl8", "space_group": "Cm", "property": "spin–orbit splittings at the band edges", "method": {"name": "r²SCAN with spin–orbit coupling", "program": "dft", "known_error": "In our tests on 11 semiconductors with no atom heavier than tellurium, r²SCAN's split-off energies were typically 5% under the measured ones (in Carrier and Wei, arXiv:cond-mat/0403409), while its gaps are usually too narrow, and its spin splittings have had only one test against measurement (Sakano et al., arXiv:1205.3005)."}, "notes": ["The bands, and so the gap, were made self-consistent with spin–orbit coupling, with no atom moved.", "Coordinates of k are in the reciprocal axes of the conventional cell.", "The remaining notes are on the crystal's structure and ground state.", "The gap of a halide in r²SCAN+rVV10 is typically 25 to 35% too narrow, by our tests."], "caution": "The crystal's structure or ground state is in some doubt; see the notes after the results.", "structure": {"cell": {"a": 15.864, "b": 5.293, "c": 10.092, "beta": 128.26}, "sites": [["Sr", "2a", 0, 0, 0], ["Ge", "2a", 0.1215, 0, 0.5847], ["Ge", "2a", 0.3551, 0, 0.1161], ["Ge", "2a", 0.4591, 0, 0.6439], ["Cl", "2a", 0.1434, 0, 0.3818], ["Cl", "2a", 0.173, 0, 0.943], ["Cl", "2a", 0.3115, 0, 0.7909], ["Cl", "2a", 0.3373, 0, 0.35], ["Cl", "2a", 0.5777, 0, 1.0658], ["Cl", "2a", 0.6102, 0, 0.6292], ["Cl", "2a", 0.8576, 0, 0.0942], ["Cl", "2a", 0.9137, 0, 0.641]], "relaxed_in": "r²SCAN+rVV10", "starting_structure": "a calculated one from the Alexandria database"}, "values": {"r²SCAN_gap_without_the_coupling_eV": 2.71, "r²SCAN_gap_with_the_coupling_eV": 2.69, "valence_top_at": "near k = (0.21, 0.5, 0)", "conduction_bottom_at": "near k = (0.46, 0.49, −0.51)", "valence_spin_splitting_meV": 5, "conduction_spin_splitting_meV": 14, "conduction_spin_splitting_coefficient_α_eV_Å": 0.33}, "ground_state": {"method": "r²SCAN+rVV10", "program": "dft", "energy_above_hull_meV_per_atom": 119, "magnetic_order": "none"}, "notes_on_the_results": {"notes": ["Without the coupling, neither edge is a threefold level that lies clear of the other bands, so no split-off energy is given.", "Spins at the valence edge: the band's two branches lie 5.1 meV apart. The edge lies 0.147 Å⁻¹ from the zone-boundary point k = (0.5, 0.5, 0), where time reversal makes them meet, and 3.5 meV higher than the band there. Near that point they part by 2αk, with α of 0.06 eV Å roughly along [0 3 1], under 0.05 roughly along [1 2 −1], and next to nothing at right angles to both. But the edge lies in a direction in which they part far less, so it has been moved by something else, and no linear coefficient describes it.", "Spins at the conduction edge: the band's two branches lie 14 meV apart. The edge lies 0.034 Å⁻¹ from the zone-boundary point k = (0.5, 0.5, −0.5), where time reversal makes them meet, and 3.0 meV lower than the band there. Near that point they part by 2αk, with a linear coefficient α of 0.33 eV Å roughly along [0 1 0] and next to nothing across it. The edge's offset is partly in a direction with less splitting, and parts the levels only as 0.022 Å⁻¹ would at the largest α. The spins keep mostly to one axis, along [1 −1 −3]. Their component along it makes up 99% of their squared length, with each direction of k weighted by its splitting squared. Rashba's pattern makes up 47% of the spins' squared length, with the same weights.", "The remaining notes are on the crystal's structure and ground state.", "The crystal's relaxation moved far from the starting structure."]}, "run_times": {"this_property": ["r²SCAN single point, 2 runs (12 atoms): 13 s (36 k-points) and 23 s (135 k-points) on 4 vCPUs (Intel Xeon).", "r²SCAN single point with band energies (12 atoms, 36 k-points, bands at 66 k-points): 15 s on 16 vCPUs (Intel Xeon).", "r²SCAN single point with band energies (12 atoms, 36 k-points, bands at 45 k-points): 38 s on 4 vCPUs (Intel Xeon).", "r²SCAN+SOC single point with band energies (12 atoms, 36 k-points, with a search for the band edges over many further k-points): 85 s on 16 vCPUs (Intel Xeon).", "Together these used 32 vCPU-minutes."]}}